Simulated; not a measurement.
{"formula": "Sc3MgN", "space_group": "Pm-3m", "property": "optical response and colour of a metal", "method": {"name": "r²SCAN", "program": "dft", "known_error": "In our tests on 21 metals, its reflectance near 633 nm missed the measured one by 4 percentage points in the median, but by 19 to 28 in copper, TiN and AuAl₂, and in an earlier test by 38 in VN."}, "notes": ["The spectrum is that of independent particles, without local fields or spin–orbit coupling. The free electrons' damping isn't calculated, but taken as 0.1 eV. The transitions between bands are smeared by 0.1 eV, and their lifetimes, which would smooth peaks and dips, are left out.", "A reflectance is a flat surface's at normal incidence, and the colour is that of its mirror reflection in daylight. They and ε are means over polarisations. The film is free-standing and has that mean ε, and the sunlight is AM1.5G. The sphere is far smaller than the wavelength, and a value for a range is a mean over photon energy. The dip is the lowest clear local minimum from 390 to 750 nm, and its place is only rough.", "The lowest plasmon is taken as the first energy at which ε₁ rises through zero with an ε₂ under 2, or under 5 if that zero is sharp. The strongest peak of energy loss can lie far higher. Over 8 eV ε₁ often grazes zero, so the plasmon can be many eV wide, and another zero could have counted. Its energy hasn't been tested against measurement."], "structure": {"cell": {"a": 4.512}, "sites": [["Sc", "3c", 0, 0.5, 0.5], ["Mg", "1a", 0, 0, 0], ["N", "1b", 0.5, 0.5, 0.5]], "relaxed_in": "r²SCAN", "starting_structure": "a calculated one, made by putting other elements into a structure from the Materials Project or the Crystallography Open Database and relaxing it with the learned potential PET-OMat"}, "values": {"unscreened_plasma_energy_of_free_electrons_eV": 1.17, "lowest_plasmon_eV": 12.59, "interband_onset_eV": null, "reflectance_percent": {"450 nm": 37, "550 nm": 43, "633 nm": 45, "650 nm": 44}, "permittivity_at_633_nm": {"ε1": 5.1, "ε2": 15}, "dip_in_reflectance": {"wavelength_nm": 460, "reflectance_percent": 36}, "interband_ε2": {"0.5 eV": 30, "0.75 eV": 23, "1 eV": 16, "1.25 eV": 16, "1.5 eV": 22, "2 eV": 16, "3 eV": 16, "5 eV": 6.9}, "colour_CIELAB": {"L*": 72, "a*": 2, "b*": 6, "C*": 6}, "sunlight_absorbed_by_an_opaque_piece_percent": 54, "daylight_through_a_10_nm_film_percent": 33, "absorption_of_a_small_sphere_in_water_um2_per_um3": {"400 to 700 nm": 16, "700 to 1350 nm": 5.7}, "mean_interband_ε2_from_800_to_2500_nm": 20}, "ground_state": {"method": "r²SCAN", "program": "dft", "energy_above_hull_meV_per_atom": 0, "magnetic_order": "none"}, "notes_on_the_results": {"notes": ["The mean ε₁ first rises through zero at 4.16 eV, but with an ε₂ of 5.6 that is too damped to count as a plasmon. The lowest zero that is sharp, or has little loss, is the plasmon at 12.59 eV.", "Up to 8 eV, the mean ε₂ of the transitions between bands has local peaks of 22 at 1.5 eV, 16 at 3.0 eV and 9.3 at 5.5 eV. It is already over 1 at 0.3 eV, the lowest energy that is looked at, so no onset is given. A clear window, in which it stays under 1 just above the plasmon, is looked for only where the plasmon lies under 5 eV.", "Between 0.5 and 5 eV, a small sphere of it in water absorbs with its most prominent peak at 4.16 eV, where its cross-section for each volume is 57 μm² per μm³ and ε is −0.01 + 5.7i. The sphere's plasmon needs ε₁ near −3.5 and a small ε₂."]}, "run_times": {"this_property": ["r²SCAN single point with independent-particle optics (5 atoms, 686 k-points, 43 empty bands): 1.7 min on 4 vCPUs (AMD EPYC)."]}}